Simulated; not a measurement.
{"fragment": "W(CH3)Br", "formula": "WCH3Br", "face": "W(110)", "about": "Part of a network of reactions for the thermal atomic layer deposition of W on itself. The slab was cut from the crystal at rev-vdW-DF2's lattice (a = 3.172 Å), and is 6.7 Å thick, with its lowest 50% of atoms held. In rev-vdW-DF2's tests of this slab with Cl, CO and an adatom, a finer k-mesh than the energies' moved an energy of adsorption by up to 0.04 eV (2.1%), a wider cell (where the site was the same) by 0.010 eV (0.5%), and more held layers by 0.02 eV (0.8%), where the percentages are of those energies' mean size.", "method": "Plane-wave PAW DFT. rev-vdW-DF2 made the structures and vibrations, from starts that learned potentials proposed, and r²SCAN+rVV10, optB88-vdW and RPBE are single points on those structures. optB88-vdW is close kin to rev-vdW-DF2, so their agreement shows little, and RPBE has no dispersion, so it binds large fragments too weakly. A star marks what is adsorbed. Each fragment is alone in its cell on a clean face, where a film that grows is crowded and rough. Energies are electronic, with no zero-point energy unless they say so. The slab is W64, with its lowest 32 atoms held, in a cell of 1.14 nm² by 25 Å, with a dipole correction. Its k-mesh is 3×3 for structures and 3×3 for energies, which are extrapolated from a Gaussian smearing of 0.2 eV. Each energy had a search for lower electronic states. rev-vdW-DF2's also tested for a magnet, and the other methods have spin only where it found one. Free molecules and solids were relaxed in rev-vdW-DF2 too, in cells and meshes of their own, and each method has one cutoff for them and the slab. Atoms count as bonded within 1.22 times the sum of their covalent radii plus 0.1 Å, and hollows of different stacking aren't told apart. Wavenumbers are with the slab held still, so by the reduced mass the stretch of a bond to one of its atoms is too low, by up to about half where that atom is much the lighter.", "search": "The learned potential PET-MAD relaxed 112 starts, which were made by docking it at random sites. It then tried 64 changes to the lowest. Another learned potential relaxed 144 more starts. DFT relaxed 5 of the proposed structures.", "known_errors": ["Against 9 binding energies of H, O and small molecules on Ru, Rh and Ir, derived from measurements, the mean absolute error was 0.33 eV (29% of the mean size) in rev-vdW-DF2, 0.49 (43%) in r²SCAN+rVV10, 0.33 (29%) in optB88-vdW and 0.29 (25%) in RPBE. In rev-vdW-DF2, all of them were too strong. RPBE's error is mostly that of NH₃ and two alkanes, which it binds too weakly or not at all. In rev-vdW-DF2, 7 differences between them of over 0.2 eV (0.61 on average) were 25% off, and 100% had the right sign. So rev-vdW-DF2 missed our pass mark (0.2 eV and 25%, with differences under 50% off and 85% right in sign). Trends between faces are barely tested. No measured case had a halogen, a precursor or a large ligand, or was on Mo or a compound.", "In all 26 whole reactions that were checked against tabulated enthalpies (of metal halides, carbonyls and RuO₄), all four methods put the way from the gaseous precursor to the film too far uphill, by a mean 1.6 to 1.9 eV a molecule (47% to 57% of the mean size). Their spread doesn't show this error, and how it's shared among the steps is unknown.", "A random 75 early fragments were searched again, about three times as hard and from another seed. In rev-vdW-DF2 that found a state over 0.1 eV lower (3% of a mean formation energy) in 6 of them, by at most 0.8 eV. The larger ones among them had had about 50 to 65 starts on PET-MAD, where later ones have 112."], "first_starts_that_became_something_else_on_PET-MAD": {"W(CH3)* + Br*": 24, "WBr* + CH3*": 3, "W* + CH3* + Br*": 3}, "formation_energy_eV": {"reaction": "W(solid) + HBr(g) + CH4(g) → W(CH3)Br* + H2(g)", "rev-vdW-DF2": -1.15, "r²SCAN+rVV10": -1.35, "optB88-vdW": -1.23, "RPBE": -0.38, "range": "0.97 eV, 94% of their mean size (0.20 eV without RPBE)", "signs": "agree"}, "in_rev-vdW-DF2": {"bonded": "W to 4 W; Br to 1 W; C to 1 W; H to 1 W", "bonds_to_the_slab_Å": {"W1–W(s)": [2.52, 2.52, 2.89, 2.92], "Br2–W(s)": [2.76], "C3–W(s)": [2.44], "H5–W(s)": [2.1]}, "own_bonds_Å": {"W1–Br2": 2.53, "W1–C3": 2.14, "C3–H4": 1.11, "C3–H5": 1.15, "C3–H6": 1.11}, "bader_charge_e": -0.52, "bader_charges_e": {"W1": 0.46, "Br2": -0.51, "C3": -0.53, "H4": 0.03, "H5": -0.01, "H6": 0.03}, "work_function_eV": {"clean": 5.02, "with_it": 4.49}, "d_band_centre_of_the_bonded_atoms_when_clean_eV": 0.0, "largest_move_of_a_slab_atom_Å": 0.15, "wavenumbers_cm-1": "51 64 94 101 155 168 209 271 288 463 595 636 1234 1250 1373 2416 2875 2943", "poses_and_their_eV_above_it_on_the_structures_mesh": [["W to 4 W; Br to 1 W; C to 1 W; H to 1 W", 0.0], ["W to 4 W; Br to 1 W; C to 1 W; H to 1 W", 0.64], ["W to 4 W; Br to 3 W", 0.82]], "structure_Å": "W1 0.00 0.00 1.97; Br2 -1.93 1.37 2.86; C3 1.68 -1.19 2.58; H4 2.23 -0.46 3.21; H5 2.52 -1.78 2.08; H6 1.18 -1.95 3.21; W(s) -0.93 -1.32 0.03; W(s) -1.84 1.30 0.10; W(s) 1.84 -1.30 0.15; W(s) 0.93 1.32 0.03"}, "run_times": ["a search for a fragment's poses with the learned potential PET-MAD (70 atoms): 278 s on 16 vCPUs (AMD EPYC).", "relaxations with a learned potential, and not DFT (70 atoms): 19 s on one shared H100.", "rev-vdW-DF2 relaxation of a slab, 6 runs (64 to 70 atoms): 78 to 2,214 s each on 16 vCPUs (AMD EPYC, Intel Xeon).", "rev-vdW-DF2 single point on a slab, with a search for lower electronic states, 3 runs (64 to 70 atoms): 122 to 600 s each on 16 vCPUs (AMD EPYC, Intel Xeon).", "r²SCAN+rVV10 single point on a slab, with a search for lower electronic states, 2 runs (64 to 70 atoms): 151 to 272 s each on 16 vCPUs (AMD EPYC, Intel Xeon).", "optB88-vdW single point on a slab, with a search for lower electronic states, 2 runs (64 to 70 atoms): 45 to 78 s each on 16 vCPUs (AMD EPYC).", "RPBE single point on a slab, with a search for lower electronic states, 2 runs (64 to 70 atoms): 29 to 53 s each on 16 vCPUs (AMD EPYC, Intel Xeon).", "rev-vdW-DF2 force constants of an adsorbate by finite differences in the DFT code (70 atoms): 1,510 s on 16 vCPUs (Intel Xeon)."]}